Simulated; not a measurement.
{"material": "amorphous Zn₀.₆Ho₀.₄O₁.₂ on monolayer MoSe₂", "family": "amorphous insulators on monolayer channels", "design": {"channel": "MoSe2", "host": "Zn", "guest": "Ho", "share": 0.4, "nitrogen": 0}, "what": "one cell of amorphous Zn₀.₆Ho₀.₄O₁.₂", "formula": "Ho22Zn33O66", "method": "Quenched from the melt with the learned potential PET-MAD, which also gave the vibrations, and relaxed with its cell in r²SCAN (our DFT code). The gap with vibrations is from one snapshot, so its difference from the gap at rest is noisy. A gap is at Γ. It passes over one filled level for every 20 anions, and up to as many empty ones that are spread over fewer than ten atoms. The optical permittivity is from r²SCAN in VASP.", "check_against_measurements": {"summary": "This method failed its check, against 20 barriers for holes by photoemission on MoS₂ and WS₂ of one or more layers. A change of insulator was 1.31 eV off (root mean square), where 0.5 was allowed and predicting no change gives 1.28. The values were 1.0 eV off, and the worst, one each of TiO₂ and ZnO, 2.5 eV. Three changes of channel on silica were 0.95 eV off, against 0.57. Six conduction edges by internal photoemission were from 0.4 eV too low to 1.4 eV too high. These figures are from before hydrogen was tethered to the anions in the melt. The channel's gap, which the barrier for electrons subtracts, is unchecked, as are the density, the permittivity and the bonds.", "properties": {}}, "known_limit": "Where our DFT code holds a lanthanide's 4f shell in the core, it uses pslibrary's PAW files with an added f projector. That projector was set by agreement with VASP, so a repeat in VASP isn't wholly independent.", "caveats": ["The learned potential treated Ho as Y. DFT has Ho with its 4f shell in the core, so the edges leave out any 4f levels.", "By our own rule, a cell is partly crystallised if its cations' strongest Bragg peak is over half a perfect crystal's. Glassy ones have 0.15 to 0.4 of it, and some lie between.", "The hybrid's gaps of these glasses can miss those of real films by about 2 eV either way. Silica's is 9.9 eV against a measured 8.9 (Afanas'ev and Stesmans, 2000)."], "quench_ps": 14.7, "partly_crystallised": false, "density_g_cm3": 7.095, "optical_permittivity_zz": 3.945, "gap_ev": {"r2scan": 2.445, "hse06": 3.59, "dielectric_dependent_pbe0": 4.353, "dielectric_dependent_pbe0_with_vibrations": 4.087}, "cations": {"Ho": {"anions_around": 6.091, "median_bond_angstrom": 2.268}, "Zn": {"anions_around": 4.0, "median_bond_angstrom": 1.984}}, "largest_force_left_ev_angstrom": 0.044, "structure_from_learned_potential": {"lattice_angstrom": [[11.756, 0.0, 0.0], [0.0, 11.756, 0.0], [0.0, 0.0, 11.756]], "sites_fractional": [["Zn", 0.0083, 0.5431, 0.1012], ["Ho", 0.8739, 0.7354, 0.5049], ["Zn", 0.6911, 0.3643, 0.8252], ["Ho", 0.2585, 0.8176, 0.966], ["Zn", 0.9174, 0.8822, 0.7983], ["O", 0.4312, 0.788, 0.8751], ["O", 0.3405, 0.8255, 0.5075], ["O", 0.7325, 0.0492, 0.6032], ["Zn", 0.619, 0.8159, 0.3807], ["Zn", 0.3414, 0.0984, 0.8866], ["O", 0.417, 0.2134, 0.7915], ["Zn", 0.4049, 0.5956, 0.1066], ["O", 0.8505, 0.9438, 0.9301], ["O", 0.8954, 0.4211, 0.1822], ["Zn", 0.98, 0.0562, 0.9433], ["Ho", 0.5119, 0.6217, 0.8729], ["O", 0.5728, 0.6483, 0.0585], ["Ho", 0.9474, 0.017, 0.5786], ["O", 0.6124, 0.9851, 0.83], ["Zn", 0.1568, 0.6922, 0.1987], ["O", 0.1137, 0.6693, 0.0162], ["O", 0.0149, 0.0359, 0.7578], ["O", 0.9952, 0.2028, 0.317], ["Zn", 0.2816, 0.2818, 0.7216], ["O", 0.1672, 0.2156, 0.6218], ["O", 0.4951, 0.7662, 0.2835], ["Zn", 0.575, 0.1387, 0.3793], ["O", 0.2034, 0.7938, 0.7806], ["Zn", 0.7357, 0.9917, 0.1908], ["O", 0.6631, 0.2136, 0.7671], ["O", 0.3126, 0.2101, 0.029], ["Zn", 0.1478, 0.952, 0.7943], ["Zn", 0.6188, 0.2618, 0.1268], ["O", 0.5937, 0.9563, 0.0957], ["O", 0.804, 0.3686, 0.4569], ["O", 0.9277, 0.4139, 0.7386], ["O", 0.1185, 0.9779, 0.5152], ["O", 0.51, 0.218, 0.2524], ["Ho", 0.1765, 0.5202, 0.8933], ["Zn", 0.3775, 0.258, 0.4936], ["O", 0.551, 0.1824, 0.9995], ["Zn", 0.59, 0.7915, 0.1457], ["Zn", 0.3446, 0.8451, 0.2357], ["Ho", 0.7437, 0.245, 0.5943], ["Zn", 0.8437, 0.7043, 0.2263], ["Zn", 0.2324, 0.0594, 0.599], ["Ho", 0.6254, 0.5944, 0.6048], ["Ho", 0.5206, 0.093, 0.6738], ["Zn", 0.516, 0.917, 0.9427], ["O", 0.0013, 0.7728, 0.212], ["O", 0.3765, 0.3738, 0.6188], ["Zn", 0.9434, 0.9032, 0.2869], ["O", 0.3175, 0.7371, 0.1166], ["Ho", 0.4381, 0.3347, 0.9546], ["O", 0.2713, 0.3157, 0.3816], ["O", 0.8283, 0.592, 0.6133], ["Zn", 0.2332, 0.4692, 0.3274], ["Ho", 0.7058, 0.5142, 0.1005], ["O", 0.0618, 0.7215, 0.5483], ["O", 0.4472, 0.6339, 0.675], ["O", 0.5374, 0.4375, 0.8358], ["O", 0.5164, 0.9131, 0.6411], ["Ho", 0.429, 0.0862, 0.1343], ["Ho", 0.4952, 0.4032, 0.2947], ["O", 0.8441, 0.6068, 0.3592], ["Ho", 0.8207, 0.2765, 0.2888], ["Ho", 0.6812, 0.8669, 0.6948], ["O", 0.2683, 0.5513, 0.4769], ["O", 0.2321, 0.7559, 0.3291], ["O", 0.9359, 0.2057, 0.5803], ["O", 0.3778, 0.0994, 0.5341], ["Zn", 0.0828, 0.7071, 0.7162], ["O", 0.5582, 0.5367, 0.4336], ["Zn", 0.5221, 0.3604, 0.6845], ["O", 0.1716, 0.5572, 0.7077], ["Zn", 0.1666, 0.2731, 0.0022], ["Ho", 0.8395, 0.5779, 0.8001], ["O", 0.7374, 0.1099, 0.3194], ["Zn", 0.0008, 0.1144, 0.1871], ["Zn", 0.8991, 0.4443, 0.5769], ["O", 0.5342, 0.4101, 0.0991], ["O", 0.8799, 0.9166, 0.4296], ["Ho", 0.7144, 0.1071, 0.9225], ["O", 0.8671, 0.8578, 0.6508], ["Ho", 0.9657, 0.801, 0.0238], ["Ho", 0.0998, 0.2661, 0.4538], ["O", 0.1077, 0.5362, 0.2436], ["Ho", 0.9068, 0.3199, 0.0134], ["O", 0.6731, 0.678, 0.7784], ["Ho", 0.3717, 0.8178, 0.6905], ["O", 0.906, 0.9872, 0.1543], ["O", 0.3516, 0.526, 0.9568], ["O", 0.7746, 0.2184, 0.1019], ["O", 0.679, 0.4126, 0.2597], ["Zn", 0.9674, 0.4973, 0.3226], ["O", 0.3732, 0.5336, 0.256], ["O", 0.5646, 0.2296, 0.5228], ["Zn", 0.4054, 0.9652, 0.4342], ["O", 0.0667, 0.4208, 0.0047], ["O", 0.7299, 0.822, 0.2452], ["O", 0.2975, 0.0069, 0.7488], ["O", 0.3529, 0.9979, 0.2759], ["Zn", 0.1184, 0.5665, 0.5376], ["O", 0.8573, 0.6384, 0.0737], ["O", 0.0979, 0.924, 0.9594], ["O", 0.0327, 0.4417, 0.4709], ["Ho", 0.0169, 0.2492, 0.7465], ["O", 0.6801, 0.7593, 0.5234], ["O", 0.0413, 0.1769, 0.045], ["Ho", 0.3915, 0.6672, 0.4033], ["O", 0.5711, 0.9752, 0.4056], ["Zn", 0.1732, 0.8303, 0.4637], ["O", 0.8842, 0.1956, 0.8751], ["Zn", 0.3239, 0.5299, 0.6343], ["O", 0.6763, 0.4189, 0.6585], ["Zn", 0.7324, 0.9981, 0.4463], ["Zn", 0.7188, 0.4998, 0.3944], ["O", 0.1794, 0.3275, 0.8404], ["O", 0.9588, 0.7182, 0.8317], ["O", 0.7744, 0.4465, 0.9381], ["O", 0.3646, 0.9764, 0.9942]]}, "structure_after_r2scan": {"lattice_angstrom": [[11.672, 0.206, 0.088], [0.206, 11.531, -0.083], [0.088, -0.083, 11.903]], "sites_fractional": [["Zn", 0.0099, 0.5459, 0.1059], ["Ho", 0.8773, 0.7315, 0.5062], ["Zn", 0.7086, 0.3639, 0.8187], ["Ho", 0.2609, 0.8175, 0.9684], ["Zn", 0.9122, 0.8784, 0.8024], ["O", 0.4303, 0.7916, 0.8732], ["O", 0.3393, 0.8255, 0.5116], ["O", 0.7279, 0.047, 0.6011], ["Zn", 0.6187, 0.8103, 0.3811], ["Zn", 0.3394, 0.0998, 0.8873], ["O", 0.4162, 0.2122, 0.7944], ["Zn", 0.4064, 0.5898, 0.1052], ["O", 0.8476, 0.9486, 0.9333], ["O", 0.9024, 0.4163, 0.184], ["Zn", 0.9771, 0.0595, 0.9394], ["Ho", 0.514, 0.6225, 0.871], ["O", 0.5724, 0.6524, 0.0523], ["Ho", 0.9434, 0.0126, 0.5841], ["O", 0.6136, 0.9857, 0.8273], ["Zn", 0.1621, 0.6912, 0.2], ["O", 0.1172, 0.6728, 0.0185], ["O", 0.0109, 0.0337, 0.7586], ["O", 0.9946, 0.1974, 0.3125], ["Zn", 0.2788, 0.2831, 0.7212], ["O", 0.1631, 0.2201, 0.6221], ["O", 0.4963, 0.7614, 0.2844], ["Zn", 0.5714, 0.1356, 0.3711], ["O", 0.205, 0.7837, 0.7874], ["Zn", 0.7355, 0.9901, 0.1875], ["O", 0.6617, 0.2149, 0.7597], ["O", 0.3141, 0.2185, 0.0329], ["Zn", 0.1436, 0.946, 0.8005], ["Zn", 0.62, 0.2637, 0.1233], ["O", 0.5904, 0.9577, 0.0952], ["O", 0.7998, 0.3671, 0.4514], ["O", 0.9202, 0.4132, 0.7332], ["O", 0.1165, 0.9858, 0.516], ["O", 0.5114, 0.2222, 0.2476], ["Ho", 0.1734, 0.5257, 0.8919], ["Zn", 0.3808, 0.261, 0.4961], ["O", 0.553, 0.183, 0.9987], ["Zn", 0.5873, 0.7942, 0.1473], ["Zn", 0.3454, 0.849, 0.2362], ["Ho", 0.7369, 0.245, 0.584], ["Zn", 0.8478, 0.705, 0.2307], ["Zn", 0.2306, 0.0597, 0.606], ["Ho", 0.6253, 0.5934, 0.6022], ["Ho", 0.5228, 0.094, 0.6692], ["Zn", 0.5171, 0.9196, 0.9406], ["O", 0.0039, 0.7713, 0.2119], ["O", 0.381, 0.3723, 0.6261], ["Zn", 0.9466, 0.9066, 0.2902], ["O", 0.3185, 0.7392, 0.1184], ["Ho", 0.44, 0.3373, 0.9566], ["O", 0.2666, 0.3076, 0.3878], ["O", 0.8272, 0.5923, 0.6131], ["Zn", 0.2356, 0.462, 0.3299], ["Ho", 0.7057, 0.5212, 0.0954], ["O", 0.0636, 0.7188, 0.5504], ["O", 0.4497, 0.6328, 0.6802], ["O", 0.5481, 0.4348, 0.8454], ["O", 0.5127, 0.9125, 0.6447], ["Ho", 0.4285, 0.09, 0.1328], ["Ho", 0.5023, 0.408, 0.2934], ["O", 0.8498, 0.6076, 0.3616], ["Ho", 0.821, 0.2748, 0.2849], ["Ho", 0.6798, 0.8634, 0.6924], ["O", 0.2719, 0.5494, 0.4783], ["O", 0.2324, 0.7627, 0.3293], ["O", 0.9309, 0.2023, 0.5807], ["O", 0.3768, 0.0996, 0.542], ["Zn", 0.0835, 0.7059, 0.7151], ["O", 0.5574, 0.5413, 0.4335], ["Zn", 0.5226, 0.3587, 0.7006], ["O", 0.1691, 0.5497, 0.7066], ["Zn", 0.1661, 0.2783, 0.0001], ["Ho", 0.8389, 0.5806, 0.7967], ["O", 0.7376, 0.1078, 0.3168], ["Zn", 0.0026, 0.1115, 0.1784], ["Zn", 0.8952, 0.439, 0.5717], ["O", 0.531, 0.4172, 0.1005], ["O", 0.8842, 0.9129, 0.4333], ["Ho", 0.7133, 0.11, 0.9145], ["O", 0.8675, 0.8525, 0.6551], ["Ho", 0.9662, 0.8041, 0.0287], ["Ho", 0.0985, 0.2517, 0.4526], ["O", 0.1121, 0.5339, 0.2443], ["Ho", 0.9077, 0.3231, 0.0146], ["O", 0.6708, 0.6799, 0.7749], ["Ho", 0.3698, 0.8182, 0.6932], ["O", 0.908, 0.9815, 0.1536], ["O", 0.3495, 0.5281, 0.9521], ["O", 0.7778, 0.2208, 0.1015], ["O", 0.6823, 0.4224, 0.253], ["Zn", 0.9729, 0.4893, 0.3213], ["O", 0.3711, 0.5337, 0.257], ["O", 0.562, 0.2285, 0.5138], ["Zn", 0.404, 0.9665, 0.4371], ["O", 0.0632, 0.4272, 0.0002], ["O", 0.7269, 0.8229, 0.2454], ["O", 0.2895, 0.005, 0.7539], ["O", 0.3615, 0.0034, 0.278], ["Zn", 0.119, 0.555, 0.54], ["O", 0.8569, 0.6408, 0.0781], ["O", 0.0968, 0.9241, 0.963], ["O", 0.0331, 0.4331, 0.4688], ["Ho", 0.0132, 0.2497, 0.7441], ["O", 0.6823, 0.7588, 0.5228], ["O", 0.042, 0.1777, 0.0398], ["Ho", 0.3877, 0.6682, 0.4018], ["O", 0.5714, 0.9734, 0.4109], ["Zn", 0.1709, 0.8311, 0.4676], ["O", 0.8793, 0.2027, 0.8735], ["Zn", 0.3263, 0.5326, 0.6341], ["O", 0.6746, 0.4184, 0.6564], ["Zn", 0.733, 0.9963, 0.4442], ["Zn", 0.7202, 0.5073, 0.3881], ["O", 0.1713, 0.3256, 0.8389], ["O", 0.9606, 0.7131, 0.8361], ["O", 0.7791, 0.4533, 0.9356], ["O", 0.3616, 0.9798, 0.9965]]}, "run_times": ["r²SCAN and HSE06 on the channel in our DFT code, 2 runs (3 to 12 atoms): 10 to 58 s each on 16 vCPUs (AMD EPYC).", "melt, quench and vibrations of the glass with PET-MAD, 6 runs (121 atoms): 2,553 to 4,402 s each on 4 vCPUs (AMD EPYC).", "r²SCAN relaxation of the glass in our DFT code, 6 runs (121 atoms): 184 to 1,174 s each on 16 vCPUs (AMD EPYC, Intel Xeon).", "levels of the glass in our DFT code, once with HSE06 and twice with dielectric-dependent PBE0, 6 runs (121 atoms): 358 to 782 s each on 16 vCPUs (AMD EPYC, Intel Xeon).", "melt and quench of the film with PET-MAD, 16 runs (155 atoms): 1,091 to 3,408 s each on 4 vCPUs (AMD EPYC, Intel Xeon).", "relaxation of the sheet on the film with PET-MAD and D3, 16 runs (191 atoms): 357 to 1,257 s each on 4 vCPUs (AMD EPYC).", "r²SCAN+rVV10 relaxation of the stack in our DFT code, 15 runs (191 atoms): 108 to 207 s each on 16 vCPUs (AMD EPYC, Intel Xeon).", "r²SCAN+rVV10 relaxation of the stack in our DFT code, with no result as it stopped with an error, 2 runs: 289 to 311 s each on 16 vCPUs (AMD EPYC)."]}